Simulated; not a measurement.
{"formula": "Pb2YPaS6", "space_group": "R3", "property": "refractive index and optical absorption", "method": {"name": "r²SCAN+rVV10 by independent particles, moved to HSE06's gap, without excitons, local fields, phonons or spin–orbit coupling", "program": "dft", "known_error": "In our tests on 54 crystals with direct gaps over 1.2 eV, it missed the refractive index measured below the gap by 3% on average, while Abbe numbers were about a quarter too high, and absorption near the edge was often only half the measured."}, "notes": ["If p, d or f levels of Pb and Pa form a band edge, spin–orbit coupling mixes them, which can brighten a weak or forbidden transition, though not one that parity forbids, and can shrink the spread between polarisations. r²SCAN+rVV10 misplaces the f levels of Pa, so the transitions from or to them are unreliable.", "The onsets share the error of HSE06's gap. In our three tests on gaps that end in an empty f level, HSE06 without spin–orbit coupling lay 0 to 1.1 eV above the measured optical gap.", "Coordinates of k are in the reciprocal axes of the conventional cell.", "The remaining notes are on the crystal's structure and ground state.", "Few compounds of Pa have been made, so a missing competing phase is likelier than usual.", "Without spin–orbit coupling, the gap in r²SCAN+rVV10 of a compound of Pb, Bi or Po can be far wider than the real one, as it is in PbTe and Bi₂Te₃.", "With spin–orbit coupling a gap in r²SCAN+rVV10 is usually too narrow, so it needn't be nearer the real one than the gap without."], "caution": "Some of these results are doubtful; see the notes after them.", "values": {"refractive_index_at_long_wavelengths": 2.63, "electronic_permittivity": 6.9, "refractive_index_at_589_nm": 2.83, "refractive_index_at_589_nm_by_polarisation": {"across c": 2.87, "along c": 2.77}, "birefringence_at_long_wavelengths": 0.083, "birefringence_at_589_nm": 0.099, "abbe_number": 9.3, "onset_of_direct_absorption_at_1_per_μm_eV": 2.93, "onset_above_band_gap_eV": 0.28, "onset_of_direct_absorption_at_10_per_μm_eV": 3.16, "direct_absorption_at_589_nm_per_μm": 0, "efficiency_of_an_ideal_solar_cell_0.5_μm_thick_by_direct_absorption_percent": 4.9}, "structure": {"cell": {"a": 7.17, "c": 18.088}, "sites": [["Pb", "3a", 0, 0, 0], ["Pb", "3a", 0, 0, 0.4972], ["Y", "3a", 0, 0, 0.2089], ["Pa", "3a", 0, 0, 0.7064], ["S", "9b", 0.0661, 0.3417, 0.7811], ["S", "9b", 0.0675, 0.7112, 0.2821]], "relaxed_in": "r²SCAN+rVV10", "starting_structure": "a calculated one from the Alexandria database"}, "ground_state": {"method": "r²SCAN+rVV10", "program": "dft", "energy_above_hull_meV_per_atom": 28, "magnetic_order": "none"}, "notes_on_the_results": {"notes": ["Every transition is moved up by 0.98 eV, which makes the least direct gap 2.86 eV, as in HSE06. The band gap in HSE06 is 2.65 eV, and without phonons nothing is absorbed between the two.", "The transition across r²SCAN+rVV10's least direct gap, at a point near k = (0.11, 0.11, 0), is forbidden or nearly so: its Kane energy 2|p|²/m is under 0.01 eV. The first transition at that point whose mean Kane energy is 1 eV or more lies 2.19 eV higher.", "Some polarisation reaches 1 per μm at 2.91 eV, and at 3.05 eV all of them do, a spread of 0.14 eV. By axis, it is first reached at 3.05 eV across c and 2.91 eV along c.", "Up to 10 eV, the mean ε₂, smoothed by 0.1 eV, has a peak of 13 at 5.2 eV.", "Sunlight (AM1.5G) offers 4.5 mA/cm² above the band gap of 2.65 eV, of which a film 500 nm thick on a mirror, with no reflection at its front, absorbs 2.3 by direct transitions. With only the radiative loss of a perfect absorber with that gap, a film's efficiency would be 4.9%.", "Spin–orbit coupling, which is left out, narrows the least direct gap by 0.25 eV, and may move the onsets by as much. The Abbe number would be lower, with the edge so near to blue light."]}, "run_times": {"this_property": ["HSE06 single point with band energies (10 atoms, 50 k-points, bands at 5 k-points): 2.8 min on 16 vCPUs (Intel Xeon).", "r²SCAN+rVV10 single point with independent-particle optics (10 atoms, 4×4×4 k-mesh, 110 bands, k·p interpolation between the k-points): 78 s on 4 vCPUs (Intel Xeon).", "r²SCAN+rVV10 single point with independent-particle optics (10 atoms, 4×4×4 k-mesh, 1 k-point for the optics, 36 empty bands): 56 s on 4 vCPUs (Intel Xeon).", "Together these used 53 vCPU-minutes."]}}